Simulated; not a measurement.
{"formula": "CaSO4", "space_group": "Pnma", "property": "electronic permittivity and Born charges", "method": {"name": "HSE06 perturbation theory, with the ions held, on the structure from r²SCAN", "program": "dft", "known_error": "In our tests of HSE06 on 19 crystals without moments, the electronic permittivity was typically 2% from the measured one, and at worst 35% too low."}, "notes": ["The indices and the reflectance, at normal incidence, hold well below the gap and above the vibrations, and the polarisability is by Clausius and Mossotti's relation. A single permittivity is a mean over directions, and the single index and the reflectance follow from the mean electronic permittivity. The principal indices are listed lowest first, and the birefringence is their spread.", "Tensors have x along a and y in the plane of a and b, and a Born tensor is that of the atom at its site's listed position, with a row for each direction of the field. An element's sites are numbered in the structure's order.", "The remaining notes are on the crystal's structure and ground state.", "The gap in r²SCAN is typically 20 to 30% too narrow, by our tests."], "caution": "Some of these results are doubtful; see the notes after them.", "values": {"electronic_permittivity": 2.65, "refractive_index": 1.63, "principal_refractive_indices": [1.615, 1.634, 1.635], "birefringence": 0.02, "reflectance_below_the_gap": 0.057, "electronic_polarisability_Å3_per_formula_unit": 5.99, "electronic_permittivity_tensor": [[2.67, 0, 0], [0, 2.67, 0], [0, 0, 2.61]], "born_charges_e": [{"site": "Ca", "mean": 2.6, "tensor": [[2.68, 0, -0.4], [0, 2.56, 0], [-0.39, 0, 2.55]]}, {"site": "S", "mean": 3.53, "tensor": [[3.5, 0, 0.14], [0, 3.72, 0], [0.02, 0, 3.36]]}, {"site": "O1", "mean": -1.48, "tensor": [[-1.59, 0, 0.49], [0, -1.17, 0], [0.53, 0, -1.69]]}, {"site": "O2", "mean": -1.52, "tensor": [[-2.05, 0, 0.64], [0, -1.08, 0], [0.64, 0, -1.42]]}, {"site": "O3", "mean": -1.56, "tensor": [[-1.27, 0, -0.05], [0, -2.02, 0.52], [0.01, 0.5, -1.4]]}]}, "measured": ["Measured on CaSO4 (anhydrite, Cmcm): electronic permittivity 2.5 (polycrystal, optical frequencies).", "Measured on CaSO4 (anhydrite, Cmcm): electronic permittivity 2.5 (polycrystal, at optical frequencies).", "Measured on CaSO4 (anhydrite, Cmcm): refractive index 1.57.", "Measured on CaSO4 (phase not stated): refractive index 1.57 (single crystal, visible region).", "Measured on CaSO4 (phase not stated): refractive index 1.57 (single crystal, visible light, dry salt).", "Measured on CaSO4 (anhydrite, Cmcm): size of the birefringence 0.044 (at 589 nm, gamma minus alpha).", "Measured on CaSO4 (anhydrite, Cmcm): size of the birefringence 0.045 (at 589 nm)."], "structure": {"cell": {"a": 7.811, "b": 5.3, "c": 6.826}, "sites": [["Ca", "4c", 0.1924, 0.25, 0.1786], ["S", "4c", 0.0529, 0.25, 0.6772], ["O", "4c", 0.1991, 0.25, 0.54], ["O", "4c", 0.3884, 0.25, 0.9251], ["O", "8d", 0.0637, 0.0208, 0.8029]], "relaxed_in": "r²SCAN", "starting_structure": "a calculated one from the Materials Project"}, "ground_state": {"method": "r²SCAN", "program": "dft", "energy_above_hull_meV_per_atom": 44, "magnetic_order": "none"}, "notes_on_the_results": {"notes": ["The structure's stability wasn't tested in HSE06. In r²SCAN a vibration at Γ is imaginary, at 98i cm⁻¹.", "The remaining notes are on the crystal's structure and ground state.", "The crystal lies 44 meV per atom above another structure of this formula, a measured one (COD 9017811) in space group Cmcm."]}, "run_times": {"this_property": ["HSE06 single point (24 atoms, 12 k-points): 9 s on 16 vCPUs (AMD EPYC).", "HSE06 DFPT permittivity and Born charges with their ground state (24 atoms, 12 k-points, further k-points of its own for the field's response): 40 s on 16 vCPUs (AMD EPYC).", "Together these used 13 vCPU-minutes."]}}